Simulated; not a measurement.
{"series": "On β-ZrF₄(100) with one added ZrF₄ unit, one Zr atom takes one H after another", "what_changes": "their number", "about": "These values are gathered from the members' own records, and the series may have further members that aren't given here. A pair of members is compared in the methods that have both. The methods disagree on it if two put it in opposite orders, each by more than any stated margin, and it's otherwise too close to tell if one is within that margin. Signs are counted likewise. A percentage is null where the mean size is within the margin. Agreement between methods doesn't show that they're right.", "quantities": [{"quantity": "the energy to take up the last ligand from its acid, in eV", "methods_and_checks": ["A model of a step in thermal atomic layer etching. Materials and reagents are varied systematically, so this pair needn't be a known or workable etch. Each value is the energy of its equation's right side less the left, so a large positive one is a very unfavourable step. What isn't in square brackets is a gas. Each gas is the one written molecule, though some would condense or form dimers, as those of Al and Ga do strongly. Plane-wave PAW DFT, with no zero-point terms. Learned potentials proposed the structures, r²SCAN+rVV10 converged them, and any other method is a single point on those. RPBE has no dispersion term, so can put a state that dispersion binds, as it does a large adsorbed molecule, far too high. This sort missed our check against the temperatures at which chlorosilanes and TiCl₄ begin to etch fluoride powders, which tests only an order. Over 17 cases, the energy of an atom's whole removal from one flat face in r²SCAN+rVV10 put 28 of 38 like pairs (74%) in the measured order, where the mark was 75% and chance gives 50%. Those cases rest on seven slabs, and no other ligand or sort of surface was tested. With two or more ligands on the atom, one search alone can miss a far lower form. "], "members": [{"member": "1", "note": "[surface] + H₂ → [Zr with 1 H] + HF. It starts from a rebuilt surface, 0.06 eV below the prepared one in r²SCAN+rVV10, in which the Zr atom has 6 F as neighbours. HSE06-D3(BJ), rev-vdW-DF2 and above all RPBE put the prepared surface below the rebuilt one, which shifts their values wherever only one side is rebuilt. With 1 H, 1 H lies under the surface, and no way there was calculated. So that state's energy isn't that of binding on top.", "r²SCAN+rVV10": 2.11, "HSE06-D3(BJ)": 1.78, "rev-vdW-DF2": 1.95, "ωB97M-V": 2.06}, {"member": "2", "note": "[Zr with 1 H] + H₂ → [Zr with 2 H] + HF. It starts from a rebuilt surface, 0.06 eV below the prepared one in r²SCAN+rVV10, in which the Zr atom has 6 F as neighbours. HSE06-D3(BJ), rev-vdW-DF2 and above all RPBE put the prepared surface below the rebuilt one, which shifts their values wherever only one side is rebuilt. With 1 H, 1 H lies under the surface, and no way there was calculated. So that state's energy isn't that of binding on top. With 2 H, a form with a ligand on a neighbouring atom may lie lower. With 2 H, the Zr atom has moved 2.8 Å from its place in the rebuilt surface.", "r²SCAN+rVV10": 1.96, "HSE06-D3(BJ)": 1.64, "rev-vdW-DF2": 1.74, "ωB97M-V": 1.93}, {"member": "3", "note": "[Zr with 2 H] + H₂ → [Zr with 3 H] + HF. It starts from a rebuilt surface, 0.06 eV below the prepared one in r²SCAN+rVV10, in which the Zr atom has 6 F as neighbours. HSE06-D3(BJ), rev-vdW-DF2 and above all RPBE put the prepared surface below the rebuilt one, which shifts their values wherever only one side is rebuilt. With 2 H, a form with a ligand on a neighbouring atom may lie lower. With 2 H, the Zr atom has moved 2.8 Å from its place in the rebuilt surface. With 3 H, a form with a ligand on a neighbouring atom may lie lower. With 3 H, 1 H lies under the surface, and no way there was calculated. So that state's energy isn't that of binding on top. With 3 H, the Zr atom has moved 2.8 Å from its place in the rebuilt surface.", "r²SCAN+rVV10": 1.83, "HSE06-D3(BJ)": 1.47, "rev-vdW-DF2": 1.62, "ωB97M-V": 1.73}, {"member": "4", "note": "[Zr with 3 H] + H₂ → [Zr with 4 H] + HF. It starts from a rebuilt surface, 0.06 eV below the prepared one in r²SCAN+rVV10, in which the Zr atom has 6 F as neighbours. HSE06-D3(BJ), rev-vdW-DF2 and above all RPBE put the prepared surface below the rebuilt one, which shifts their values wherever only one side is rebuilt. With 3 H, a form with a ligand on a neighbouring atom may lie lower. With 3 H, 1 H lies under the surface, and no way there was calculated. So that state's energy isn't that of binding on top. With 3 H, the Zr atom has moved 2.8 Å from its place in the rebuilt surface. With 4 H, a form with a ligand on a neighbouring atom may lie lower. With 4 H, 1 H lies under the surface, and no way there was calculated. So that state's energy isn't that of binding on top. With 4 H, the Zr atom has moved 2.8 Å from its place in the rebuilt surface.", "r²SCAN+rVV10": 1.92, "HSE06-D3(BJ)": 1.63, "rev-vdW-DF2": 1.77, "RPBE": 1.49, "ωB97M-V": 1.85}]}, {"quantity": "the energy for the atom to leave with its ligands, in eV", "methods_and_checks": ["A model of a step in thermal atomic layer etching. Materials and reagents are varied systematically, so this pair needn't be a known or workable etch. Each value is the energy of its equation's right side less the left, so a large positive one is a very unfavourable step. What isn't in square brackets is a gas. Each gas is the one written molecule, though some would condense or form dimers, as those of Al and Ga do strongly. Plane-wave PAW DFT, with no zero-point terms. Learned potentials proposed the structures, r²SCAN+rVV10 converged them, and any other method is a single point on those. RPBE has no dispersion term, so can put a state that dispersion binds, as it does a large adsorbed molecule, far too high. This sort missed our check against the temperatures at which chlorosilanes and TiCl₄ begin to etch fluoride powders, which tests only an order. Over 17 cases, the energy of an atom's whole removal from one flat face in r²SCAN+rVV10 put 28 of 38 like pairs (74%) in the measured order, where the mark was 75% and chance gives 50%. Those cases rest on seven slabs, and no other ligand or sort of surface was tested. With two or more ligands on the atom, one search alone can miss a far lower form. "], "members": [{"member": "1", "note": "[Zr with 1 H] → [vacancy] + ZrHF₃. It starts from a rebuilt surface, 0.06 eV below the prepared one in r²SCAN+rVV10, in which the Zr atom has 6 F as neighbours. HSE06-D3(BJ), rev-vdW-DF2 and above all RPBE put the prepared surface below the rebuilt one, which shifts their values wherever only one side is rebuilt. With 1 H, 1 H lies under the surface, and no way there was calculated. So that state's energy isn't that of binding on top.", "r²SCAN+rVV10": 2.24, "HSE06-D3(BJ)": 1.82, "rev-vdW-DF2": 1.46, "ωB97M-V": 2.17}, {"member": "2", "note": "[Zr with 2 H] → [vacancy] + ZrH₂F₂. It starts from a rebuilt surface, 0.06 eV below the prepared one in r²SCAN+rVV10, in which the Zr atom has 6 F as neighbours. HSE06-D3(BJ), rev-vdW-DF2 and above all RPBE put the prepared surface below the rebuilt one, which shifts their values wherever only one side is rebuilt. With 2 H, a form with a ligand on a neighbouring atom may lie lower. With 2 H, the Zr atom has moved 2.8 Å from its place in the rebuilt surface.", "r²SCAN+rVV10": 2.66, "HSE06-D3(BJ)": 2.37, "rev-vdW-DF2": 2.07, "RPBE": 0.55, "ωB97M-V": 2.48}, {"member": "3", "note": "[Zr with 3 H] → [vacancy] + ZrH₃F. It starts from a rebuilt surface, 0.06 eV below the prepared one in r²SCAN+rVV10, in which the Zr atom has 6 F as neighbours. HSE06-D3(BJ), rev-vdW-DF2 and above all RPBE put the prepared surface below the rebuilt one, which shifts their values wherever only one side is rebuilt. With 3 H, a form with a ligand on a neighbouring atom may lie lower. With 3 H, 1 H lies under the surface, and no way there was calculated. So that state's energy isn't that of binding on top. With 3 H, the Zr atom has moved 2.8 Å from its place in the rebuilt surface.", "r²SCAN+rVV10": 3.31, "HSE06-D3(BJ)": 3.19, "RPBE": 1.64, "ωB97M-V": 3.11}, {"member": "4", "note": "[Zr with 4 H] → [vacancy] + ZrH₄. It starts from a rebuilt surface, 0.06 eV below the prepared one in r²SCAN+rVV10, in which the Zr atom has 6 F as neighbours. HSE06-D3(BJ), rev-vdW-DF2 and above all RPBE put the prepared surface below the rebuilt one, which shifts their values wherever only one side is rebuilt. With 4 H, a form with a ligand on a neighbouring atom may lie lower. With 4 H, 1 H lies under the surface, and no way there was calculated. So that state's energy isn't that of binding on top. With 4 H, the Zr atom has moved 2.8 Å from its place in the rebuilt surface.", "r²SCAN+rVV10": 3.97, "HSE06-D3(BJ)": 3.95, "rev-vdW-DF2": 3.68, "RPBE": 2.59, "ωB97M-V": 3.72}]}, {"quantity": "the energy of the whole removal from this site, in eV", "methods_and_checks": ["A model of a step in thermal atomic layer etching. Materials and reagents are varied systematically, so this pair needn't be a known or workable etch. Each value is the energy of its equation's right side less the left, so a large positive one is a very unfavourable step. What isn't in square brackets is a gas. Each gas is the one written molecule, though some would condense or form dimers, as those of Al and Ga do strongly. Plane-wave PAW DFT, with no zero-point terms. Learned potentials proposed the structures, r²SCAN+rVV10 converged them, and any other method is a single point on those. RPBE has no dispersion term, so can put a state that dispersion binds, as it does a large adsorbed molecule, far too high. This sort missed our check against the temperatures at which chlorosilanes and TiCl₄ begin to etch fluoride powders, which tests only an order. Over 17 cases, the energy of an atom's whole removal from one flat face in r²SCAN+rVV10 put 28 of 38 like pairs (74%) in the measured order, where the mark was 75% and chance gives 50%. Those cases rest on seven slabs, and no other ligand or sort of surface was tested. With two or more ligands on the atom, one search alone can miss a far lower form. "], "members": [{"member": "1", "note": "[surface] + H₂ → [vacancy] + ZrHF₃ + HF. It starts from a rebuilt surface, 0.06 eV below the prepared one in r²SCAN+rVV10, in which the Zr atom has 6 F as neighbours. HSE06-D3(BJ), rev-vdW-DF2 and above all RPBE put the prepared surface below the rebuilt one, which shifts their values wherever only one side is rebuilt.", "r²SCAN+rVV10": 4.35, "HSE06-D3(BJ)": 3.6, "rev-vdW-DF2": 3.41, "ωB97M-V": 4.23}, {"member": "2", "note": "[surface] + 2 H₂ → [vacancy] + ZrH₂F₂ + 2 HF. It starts from a rebuilt surface, 0.06 eV below the prepared one in r²SCAN+rVV10, in which the Zr atom has 6 F as neighbours. HSE06-D3(BJ), rev-vdW-DF2 and above all RPBE put the prepared surface below the rebuilt one, which shifts their values wherever only one side is rebuilt.", "r²SCAN+rVV10": 6.73, "HSE06-D3(BJ)": 5.79, "rev-vdW-DF2": 5.76, "ωB97M-V": 6.48}, {"member": "3", "note": "[surface] + 3 H₂ → [vacancy] + ZrH₃F + 3 HF. It starts from a rebuilt surface, 0.06 eV below the prepared one in r²SCAN+rVV10, in which the Zr atom has 6 F as neighbours. HSE06-D3(BJ), rev-vdW-DF2 and above all RPBE put the prepared surface below the rebuilt one, which shifts their values wherever only one side is rebuilt.", "r²SCAN+rVV10": 9.2, "HSE06-D3(BJ)": 8.09, "rev-vdW-DF2": 8.21, "ωB97M-V": 8.84}, {"member": "4", "note": "[surface] + 4 H₂ → [vacancy] + ZrH₄ + 4 HF. It starts from a rebuilt surface, 0.06 eV below the prepared one in r²SCAN+rVV10, in which the Zr atom has 6 F as neighbours. HSE06-D3(BJ), rev-vdW-DF2 and above all RPBE put the prepared surface below the rebuilt one, which shifts their values wherever only one side is rebuilt.", "r²SCAN+rVV10": 11.79, "HSE06-D3(BJ)": 10.48, "rev-vdW-DF2": 10.77, "RPBE": 8.25, "ωB97M-V": 11.3}]}, {"quantity": "the energy of the whole removal from the bulk crystal, in eV", "methods_and_checks": ["A model of a step in thermal atomic layer etching. Materials and reagents are varied systematically, so this pair needn't be a known or workable etch. Each value is the energy of its equation's right side less the left, so a large positive one is a very unfavourable step. What isn't in square brackets is a gas. Each gas is the one written molecule, though some would condense or form dimers, as those of Al and Ga do strongly. Plane-wave PAW DFT, with no zero-point terms. Learned potentials proposed the structures, r²SCAN+rVV10 converged them, and any other method is a single point on those. RPBE has no dispersion term, so can put a state that dispersion binds, as it does a large adsorbed molecule, far too high. This sort missed our check against the temperatures at which chlorosilanes and TiCl₄ begin to etch fluoride powders, which tests only an order. Over 17 cases, the energy of an atom's whole removal from one flat face in r²SCAN+rVV10 put 28 of 38 like pairs (74%) in the measured order, where the mark was 75% and chance gives 50%. Those cases rest on seven slabs, and no other ligand or sort of surface was tested. With two or more ligands on the atom, one search alone can miss a far lower form. "], "members": [{"member": "1", "note": "[Zr's share of the crystal] + H₂ → ZrHF₃ + HF.", "r²SCAN+rVV10": 4.84, "HSE06-D3(BJ)": 4.35, "rev-vdW-DF2": 4.09, "RPBE": 2.48, "ωB97M-V": 4.73}, {"member": "2", "note": "[Zr's share of the crystal] + 2 H₂ → ZrH₂F₂ + 2 HF.", "r²SCAN+rVV10": 7.22, "HSE06-D3(BJ)": 6.54, "rev-vdW-DF2": 6.44, "RPBE": 4.72, "ωB97M-V": 6.98}, {"member": "3", "note": "[Zr's share of the crystal] + 3 H₂ → ZrH₃F + 3 HF.", "r²SCAN+rVV10": 9.7, "HSE06-D3(BJ)": 8.84, "rev-vdW-DF2": 8.89, "RPBE": 7.06, "ωB97M-V": 9.34}, {"member": "4", "note": "[Zr's share of the crystal] + 4 H₂ → ZrH₄ + 4 HF.", "r²SCAN+rVV10": 12.28, "HSE06-D3(BJ)": 11.23, "rev-vdW-DF2": 11.45, "RPBE": 9.5, "ωB97M-V": 11.8}], "agreement": {"margin": 0.03, "all methods but RPBE": {"on_each_member's_sign": {"agree": 4, "disagree": 0}, "on_each_pair's_order": {"agree": 6, "disagree": 0}}, "all methods": {"on_each_member's_sign": {"agree": 4, "disagree": 0}, "on_each_pair's_order": {"agree": 6, "disagree": 0}}, "HSE06-D3(BJ) against r²SCAN+rVV10": {"on_each_member's_sign": {"agree": 4, "disagree": 0}, "on_each_pair's_order": {"agree": 6, "disagree": 0}, "mean_difference": -0.77, "mean_absolute_difference_as_percent_of_the_mean_size": 9.0, "mean_absolute_difference_in_changes_between_members_as_percent_of_their_mean_size": 7.5}, "rev-vdW-DF2 against r²SCAN+rVV10": {"on_each_member's_sign": {"agree": 4, "disagree": 0}, "on_each_pair's_order": {"agree": 6, "disagree": 0}, "mean_difference": -0.792, "mean_absolute_difference_as_percent_of_the_mean_size": 9.3, "mean_absolute_difference_in_changes_between_members_as_percent_of_their_mean_size": 1.1}, "ωB97M-V against r²SCAN+rVV10": {"on_each_member's_sign": {"agree": 4, "disagree": 0}, "on_each_pair's_order": {"agree": 6, "disagree": 0}, "mean_difference": -0.297, "mean_absolute_difference_as_percent_of_the_mean_size": 3.5, "mean_absolute_difference_in_changes_between_members_as_percent_of_their_mean_size": 5.0}, "RPBE against r²SCAN+rVV10": {"on_each_member's_sign": {"agree": 4, "disagree": 0}, "on_each_pair's_order": {"agree": 6, "disagree": 0}, "mean_difference": -2.57, "mean_absolute_difference_as_percent_of_the_mean_size": 30.2, "mean_absolute_difference_in_changes_between_members_as_percent_of_their_mean_size": 5.6}}}, {"quantity": "the energy to take up the last ligand from another reagent, in eV", "methods_and_checks": ["A model of a step in thermal atomic layer etching. Materials and reagents are varied systematically, so this pair needn't be a known or workable etch. Each value is the energy of its equation's right side less the left, so a large positive one is a very unfavourable step. What isn't in square brackets is a gas. Each gas is the one written molecule, though some would condense or form dimers, as those of Al and Ga do strongly. Plane-wave PAW DFT, with no zero-point terms. Learned potentials proposed the structures, r²SCAN+rVV10 converged them, and any other method is a single point on those. RPBE has no dispersion term, so can put a state that dispersion binds, as it does a large adsorbed molecule, far too high. This sort missed our check against the temperatures at which chlorosilanes and TiCl₄ begin to etch fluoride powders, which tests only an order. Over 17 cases, the energy of an atom's whole removal from one flat face in r²SCAN+rVV10 put 28 of 38 like pairs (74%) in the measured order, where the mark was 75% and chance gives 50%. Those cases rest on seven slabs, and no other ligand or sort of surface was tested. With two or more ligands on the atom, one search alone can miss a far lower form. "], "members": [{"member": "1", "note": "[surface] + SiH₄ → [Zr with 1 H] + SiH₃F. It starts from a rebuilt surface, 0.06 eV below the prepared one in r²SCAN+rVV10, in which the Zr atom has 6 F as neighbours. HSE06-D3(BJ), rev-vdW-DF2 and above all RPBE put the prepared surface below the rebuilt one, which shifts their values wherever only one side is rebuilt. With 1 H, 1 H lies under the surface, and no way there was calculated. So that state's energy isn't that of binding on top.", "r²SCAN+rVV10": 0.95, "ωB97M-V": 0.96}, {"member": "2", "note": "[Zr with 1 H] + SiH₄ → [Zr with 2 H] + SiH₃F. It starts from a rebuilt surface, 0.06 eV below the prepared one in r²SCAN+rVV10, in which the Zr atom has 6 F as neighbours. HSE06-D3(BJ), rev-vdW-DF2 and above all RPBE put the prepared surface below the rebuilt one, which shifts their values wherever only one side is rebuilt. With 1 H, 1 H lies under the surface, and no way there was calculated. So that state's energy isn't that of binding on top. With 2 H, a form with a ligand on a neighbouring atom may lie lower. With 2 H, the Zr atom has moved 2.8 Å from its place in the rebuilt surface.", "r²SCAN+rVV10": 0.8, "HSE06-D3(BJ)": 0.64, "rev-vdW-DF2": 0.64, "ωB97M-V": 0.83}, {"member": "3", "note": "[Zr with 2 H] + SiH₄ → [Zr with 3 H] + SiH₃F. It starts from a rebuilt surface, 0.06 eV below the prepared one in r²SCAN+rVV10, in which the Zr atom has 6 F as neighbours. HSE06-D3(BJ), rev-vdW-DF2 and above all RPBE put the prepared surface below the rebuilt one, which shifts their values wherever only one side is rebuilt. With 2 H, a form with a ligand on a neighbouring atom may lie lower. With 2 H, the Zr atom has moved 2.8 Å from its place in the rebuilt surface. With 3 H, a form with a ligand on a neighbouring atom may lie lower. With 3 H, 1 H lies under the surface, and no way there was calculated. So that state's energy isn't that of binding on top. With 3 H, the Zr atom has moved 2.8 Å from its place in the rebuilt surface.", "r²SCAN+rVV10": 0.67, "HSE06-D3(BJ)": 0.47, "rev-vdW-DF2": 0.52, "RPBE": 0.27, "ωB97M-V": 0.63}, {"member": "4", "note": "[Zr with 3 H] + SiH₄ → [Zr with 4 H] + SiH₃F. It starts from a rebuilt surface, 0.06 eV below the prepared one in r²SCAN+rVV10, in which the Zr atom has 6 F as neighbours. HSE06-D3(BJ), rev-vdW-DF2 and above all RPBE put the prepared surface below the rebuilt one, which shifts their values wherever only one side is rebuilt. With 3 H, a form with a ligand on a neighbouring atom may lie lower. With 3 H, 1 H lies under the surface, and no way there was calculated. So that state's energy isn't that of binding on top. With 3 H, the Zr atom has moved 2.8 Å from its place in the rebuilt surface. With 4 H, a form with a ligand on a neighbouring atom may lie lower. With 4 H, 1 H lies under the surface, and no way there was calculated. So that state's energy isn't that of binding on top. With 4 H, the Zr atom has moved 2.8 Å from its place in the rebuilt surface.", "r²SCAN+rVV10": 0.77, "HSE06-D3(BJ)": 0.63, "rev-vdW-DF2": 0.67, "RPBE": 0.52, "ωB97M-V": 0.74}]}, {"quantity": "the energy of the whole removal from this site by that reagent, in eV", "methods_and_checks": ["A model of a step in thermal atomic layer etching. Materials and reagents are varied systematically, so this pair needn't be a known or workable etch. Each value is the energy of its equation's right side less the left, so a large positive one is a very unfavourable step. What isn't in square brackets is a gas. Each gas is the one written molecule, though some would condense or form dimers, as those of Al and Ga do strongly. Plane-wave PAW DFT, with no zero-point terms. Learned potentials proposed the structures, r²SCAN+rVV10 converged them, and any other method is a single point on those. RPBE has no dispersion term, so can put a state that dispersion binds, as it does a large adsorbed molecule, far too high. This sort missed our check against the temperatures at which chlorosilanes and TiCl₄ begin to etch fluoride powders, which tests only an order. Over 17 cases, the energy of an atom's whole removal from one flat face in r²SCAN+rVV10 put 28 of 38 like pairs (74%) in the measured order, where the mark was 75% and chance gives 50%. Those cases rest on seven slabs, and no other ligand or sort of surface was tested. With two or more ligands on the atom, one search alone can miss a far lower form. "], "members": [{"member": "1", "note": "[surface] + SiH₄ → [vacancy] + ZrHF₃ + SiH₃F. It starts from a rebuilt surface, 0.06 eV below the prepared one in r²SCAN+rVV10, in which the Zr atom has 6 F as neighbours. HSE06-D3(BJ), rev-vdW-DF2 and above all RPBE put the prepared surface below the rebuilt one, which shifts their values wherever only one side is rebuilt.", "r²SCAN+rVV10": 3.19, "HSE06-D3(BJ)": 2.6, "rev-vdW-DF2": 2.31, "ωB97M-V": 3.13}, {"member": "2", "note": "[surface] + 2 SiH₄ → [vacancy] + ZrH₂F₂ + 2 SiH₃F. It starts from a rebuilt surface, 0.06 eV below the prepared one in r²SCAN+rVV10, in which the Zr atom has 6 F as neighbours. HSE06-D3(BJ), rev-vdW-DF2 and above all RPBE put the prepared surface below the rebuilt one, which shifts their values wherever only one side is rebuilt.", "r²SCAN+rVV10": 4.41, "HSE06-D3(BJ)": 3.79, "rev-vdW-DF2": 3.56, "ωB97M-V": 4.27}, {"member": "3", "note": "[surface] + 3 SiH₄ → [vacancy] + ZrH₃F + 3 SiH₃F. It starts from a rebuilt surface, 0.06 eV below the prepared one in r²SCAN+rVV10, in which the Zr atom has 6 F as neighbours. HSE06-D3(BJ), rev-vdW-DF2 and above all RPBE put the prepared surface below the rebuilt one, which shifts their values wherever only one side is rebuilt.", "r²SCAN+rVV10": 5.73, "HSE06-D3(BJ)": 5.09, "rev-vdW-DF2": 4.91, "ωB97M-V": 5.53}, {"member": "4", "note": "[surface] + 4 SiH₄ → [vacancy] + ZrH₄ + 4 SiH₃F. It starts from a rebuilt surface, 0.06 eV below the prepared one in r²SCAN+rVV10, in which the Zr atom has 6 F as neighbours. HSE06-D3(BJ), rev-vdW-DF2 and above all RPBE put the prepared surface below the rebuilt one, which shifts their values wherever only one side is rebuilt.", "r²SCAN+rVV10": 7.16, "HSE06-D3(BJ)": 6.48, "rev-vdW-DF2": 6.37, "ωB97M-V": 6.88}]}]}